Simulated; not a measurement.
{"formula": "SbTeI", "space_group": "C2/m", "property": "the band gap in LAK, TASK, mTASK or HLE17, semilocal stand-ins for a hybrid", "method": {"name": "a meta-GGA made for gaps, starting from the crystal as relaxed in r²SCAN+rVV10", "program": "VASP 6.6.1", "settings": {"functional": "HLE17"}, "run_in": "HLE17", "in_general": "Each meta-GGA is self-consistent on the ground state's structure and magnetic order, without spin–orbit coupling. In our tests against measured gaps, mean errors for s–p semiconductors and wide-gap insulators were: TASK +0.1 and −0.5 eV, mTASK +0.4 and +0.5, LAK −0.2 and −2.4, HLE17 −0.3 and −1.7, and r²SCAN −0.6 and −2.5. All were low for oxides with empty d shells, and TASK averaged −0.7 in oxides and fluorides. VASP gives the levels, and our own scripts find the band edges. Any check in GPAW calls Libxc through a wrapper of our own for LAK and HLE17, and makes some of its PAW files afresh.", "caveats": ["HLE17's authors scaled its exchange and correlation empirically, partly to match semiconductors' measured band gaps, and this crystal may have been among those used.", "It is sometimes given in P-1, a subgroup of this structure's C2/m."]}, "values": {"band_gap_in_HLE17_in_eV": 1.14, "excess_of_the_least_direct_gap_over_the_band_gap_in_HLE17_in_eV": 0.28}, "structure": {"cell": {"a": 13.865, "b": 4.25, "c": 9.355, "beta": 129.02}, "sites": [["Sb", "4i", 0.1322, 0, 0.2553], ["Te", "4i", 0.1761, 0, 0.5955], ["I", "4i", 0.4193, 0, 0.1359]], "relaxed_in": "r²SCAN+rVV10", "starting_structure": "a measured one from the Crystallography Open Database"}, "notes_on_the_results": {"notes": ["Band gap in HLE17, by VASP, on the structure that r²SCAN+rVV10 gave: 1.14 eV, indirect, from a point near k = (0, 0.15, 0) to a point near k = (0.27, 0, −0.6). The least direct gap is 1.42 eV, at a point near k = (0.39, 0, −0.66). Here k is in the reciprocal axes of the conventional cell.", "Band gap in r²SCAN+rVV10 itself, by our DFT code in the ground state: 0.92 eV, indirect, from a point near k = (0, 0.15, 0) to a point near k = (0.27, 0, 0.38)."]}, "run_times": {"this_calculation": ["VASP, HLE17 ground state and band-edge search (6 atoms, 81 k-points): 2.8 min on 16 vCPUs (AMD EPYC)."]}}